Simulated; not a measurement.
{"film": "Ir", "face": "Ir(111)", "precursor": "Ir(EtCp)(CO)2", "co_reactants": ["HI", "H2"], "abbreviations": {"EtCpH": "1-ethylcyclopentadiene, C7H10", "EtCp": "ethylcyclopentadienyl, C7H9"}, "about": "A calculated cycle of thermal atomic layer deposition (ALD), in growth on one face of the film itself, so it says nothing of nucleation on another material. Its values are calculated, and use a measurement only where they say so. The precursor and the process may never have been tried, and volatility wasn't calculated. * marks an adsorbed species, (g) a gas and (s) a solid. Formulas show which atoms are joined, and no multiple bonds.", "caveat": "In rev-vdW-DF2's tests of this slab with Cl, CO and an adatom, a finer k-mesh than the energies' moved an energy of adsorption by up to 0.02 eV (1.0%), a wider cell (where the site was the same) by 0.05 eV (2.3%), and more held layers by 0.06 eV (2.9%), where the percentages are of those energies' mean size.", "series": ["Thermal ALD on Ir(111) with HI and then H2, in which the metal's precursor changes", "Thermal ALD on Ir(111) from Ir(EtCp)(CO)2, in which the co-reactant changes", "Thermal ALD from Ir(EtCp)(CO)2 and HI and then H2, in which the film or its face changes"], "conditions": "Ir(EtCp)(CO)2 at 10 Pa for 2 s, then HI at 100 Pa for 10 s, then H2 at 100 Pa for 10 s, each followed by 5 s in vacuum.", "method": {"slab": "The slab was cut from the crystal at rev-vdW-DF2's lattice (a = 3.859 Å), and is 11.1 Å thick, with its lowest 67% of atoms held.", "dft": "Plane-wave PAW DFT in our DFT code. Each adsorbed fragment and each step was calculated alone on a slab about 11 to 14 Å wide. Learned potentials proposed poses and paths, and rev-vdW-DF2 gave the structures and the adsorbates' harmonic vibrations. r²SCAN+rVV10, optB88-vdW and RPBE are single points on those. optB88-vdW is close kin to rev-vdW-DF2, so their agreement shows little. RPBE has no dispersion, and can leave a molecule unbound on those structures, which acts as a false barrier to its landing, so its kinetics means little for bulky precursors.", "network": "The steps were listed by rule: the loss of each ligand, the scissions of small fragments, chosen transfers of H and of ligands, and the ways to volatile products. A step outside that list may be faster. A metal complex or silane that any of our cycles doses is taken only in the pose in which it lands, even where a step makes it on the face. Some have a form that is lower by 0.2 to about 2 eV, so such a step can be far too slow. A larger ligand breaks down only by the one or two routes that a rough search with the learned potential PET-MAD found easiest, and takes H in one order. That choice matters: for one Ru precursor, adding other cycles' carbon fragments cut the growth 7 to 600 times, and the precursor's own deposition thousands of times.", "rates": "Harmonic transition-state theory, on the adsorbates' own modes less a saddle's lowest, with those under 50 cm⁻¹ raised to that, and ideal gases with their full entropy. There's no tunnelling, and equivalent paths count once. Diffusion and a molecule's landing in its adsorbed state are assumed to have no barrier. An atom joins or leaves a solid, with no barrier, as a bare adatom. On a flat face a lone one usually lies well above the solid, so the last ligand may leave more easily at a real step or island. A metal atom can also do so with one of the face's O, as at a kink, and in a further run with one halogen. Either can give etching, which may or may not be real. Where DFT's layers of a compound film's own elements, or of Al or Zn, gather into islands, atoms also pass straight between those and the solids, which can speed etching as well as growth, though a step's values are a lone adatom's. Other atoms first have to leave theirs.", "simulation": "Our own mean-field rate equations, with 15 sites a nm² and nothing fitted to measurements, ran from the clean face for up to 100 cycles. Residues can go on building up for thousands, so even a growth that isn't marked as still changing may later fall, or stop. By-products never return, one with a metal, Si or B but no C or H leaves no faster than its vapour pressure in that functional allows (where it isn't also a reactant, and the calculated solids and 100 Pa of O2 can make it up; RPBE's is often many powers of ten above the others', and can give false etching), and the face keeps its structure. In a cycle, residues stay on top and block the face, and a solid that their chemical potentials favour is only noted. The precursor was also run by itself, on the steps that all its cycles on this face share, and once more with its metal's carbides, nitrides, oxides and phosphides free to grow and one atomic layer of the film within reach. Any carbon of its own can also become graphite, with no barrier, in a third such run, and in no other. In those three its own O, and its N except on a nitride, are crowded as its other fragments are. No other solid has a surface of its own, so the model can miss the growth of an oxide that ends a real window. The cycles ended sooner only where they repeated exactly, or were very slow to integrate. Any others are marked as still changing if their deposit varied by over 5% plus 0.005 atoms a nm² in the last 30, unless they swing. A swing's mean can depend on the time steps. Bare foreign adatoms that are under 1e-20 a site name no solid, unless the face also holds islands of them, or bare carbon chains.", "crowding": "A fragment's binding weakens as in DFT's layers of it, or of one with the same two or more atoms other than H, and steeply beyond the densest, which a small cell can make too sharp for a large ligand. Any other, and NH3, is raised by the layer's spreading pressure times its van der Waals footprint, and if it's volatile by at most its binding. Any attraction in DFT's layers is left out, unless single atoms gather into islands. A gas with a calculated vapour pressure counts as volatile above 1e-4 Pa, a sharp switch that can itself start or stop the growth. Only this cycle's own layers lend their curves, so another cycle on this face may crowd the same fragment differently. A molecule that may lie on top of the layer takes almost no room, so one that evaporates slowly can pile up past a layer. A metal complex's saddle is raised as its reactants are, and any other by the mean of its two sides. There are no hydrogen bonds between unlike species, so NH3 and H2O are hindered too much. In 5678 of our rev-vdW-DF2 calculations of a fragment or a saddle in a layer of another, made after this rule was chosen, the mean rise was 0.52 eV, and 0.80 eV by this rule, whose mean error was 0.50 eV (77% of the rises' mean size). 40% of those layers were of O, CO, Cl or F, and 75% on pure metals. A full layer can jam, since a step's products need their whole size in it, which can give a false lack of growth. Growth can be very sensitive to those sizes: making one residue 7% smaller cut one cycle's a hundredfold, and giving fragments that differ only in H their own sizes, in place of one, moved some onsets by over 200 K, in several functionals alike. The model also assumes that H crowds only H, that bare metal atoms crowd only each other, that a co-reactant's own O, N, halogen, Si, B, Al or Zn species crowd only each other (but for O beside a halide or oxide precursor), and that all the rest crowd each other. In DFT's layers those groups do crowd each other. The assumption stands in for a real layer's defects and for reactions on top of it, so the groups' amounts can add up to more than a real face holds. One further run has a single group. Where a layer was calculated in two cells, and its lone fragment binds more strongly in the wider one than in the narrower, that gain counts as part of the crowding here, also for the fragments that take its curve, and so isn't in the printed steps."}, "checks_against_measurements": ["This model missed our pass mark against published processes (70% of each outcome right, and temperatures within 50 K, better than guessing their median and 75% in order). So did an earlier version, whose cases guided its changes. It ran at its own doses, on flat faces, and is fitted to no case, but wasn't built blind to any. Growth counted, self-limited or not, at any temperature that the paper tried, unless one foreign solid stayed favoured. The figures are rev-vdW-DF2's. Its new cases are too few for a pass. Of 6 processes that grew the metal, it grew it in 3, but all of those are just old cases with one more dose. In 6 that grew an oxide or a nitride, it grew no metal, but nothing else either. For 7 precursors, its temperatures of decomposition were a mean 219 K from the published ones (42% of the absolute temperature; +162 K with its sign), or 120 K (23%; +40 K) if their carbon can become graphite, against 85 K for guessing their median. Many of the published ones are only upper bounds, and one is disputed. On the old cases, which are no test of the changes, it grew the metal in 19 of the 24 that did (RPBE in 4, and rev-vdW-DF2 in 2 if every adsorbate crowds every other), and wrongly in 3 of the 11 that didn't. It was off by 78 K (16%; +58 K) in 18 lowest reported temperatures of growth, against 47 K for guessing, and by 267 K (50%; +255 K) in 8 of decomposition, or 126 K (24%; +37 K) with graphite, against 86 K. Temperatures outside 50 to 650 °C count as those ends, and without graphite 9 of the 15 precursors didn't decompose below 650 °C. Most of the processes that grew the metal burn the ligands of Ru, Rh or Ir, and none confirms the model's growth from a chloride, or of a silicide or an aluminide.", "Against the tabulated enthalpies of 26 whole reactions of 12 precursors (halides, carbonyls and RuO₄), for each molecule of precursor, the mean absolute error was 1.57 eV (47% of the mean size) in rev-vdW-DF2, 1.59 (47%) in r²SCAN+rVV10, 1.94 (57%) in optB88-vdW and 1.76 (52%) in RPBE. Every one was too far uphill in every method, so the methods' spread doesn't show this error. VASP repeated three of them in all but RPBE, and was a further 0.05 to 0.36 eV uphill (2% to 13% of the error). In rev-vdW-DF2, 93 differences between them of over 0.3 eV (5.1 on average) were 15% off, and 95% had the right sign. So rev-vdW-DF2 missed our pass mark (0.5 eV and 15%). For 3 that burn two precursors' ligands, the mean absolute error was 5.53 eV (8.9% of the mean size) in rev-vdW-DF2, 4.46 (7.1%) in r²SCAN+rVV10, 5.67 (9.1%) in optB88-vdW and 4.88 (7.8%) in RPBE. So rev-vdW-DF2 missed our pass mark (the same).", "Against 15 barriers of small molecules on Ru, Rh, Ir and NiAl, derived from measurements (three are those of functionals that match molecular beams, one of them RPBE), the mean absolute error was 0.41 eV (46% of the mean size) in rev-vdW-DF2, 0.50 (55%) in r²SCAN+rVV10, 0.35 (39%) in optB88-vdW and 0.16 (18%) in RPBE. On average rev-vdW-DF2 put the 7 from the gas 0.56 eV (77%) too low, the 5 splittings on the surface 0.29 eV (31%) too low and the 3 recombinations 0.28 eV (22%) too high. In rev-vdW-DF2, 29 differences between them of over 0.2 eV (0.87 on average) were 58% off, and 86% had the right sign. So rev-vdW-DF2 missed our pass mark (0.2 eV and 25%, with differences under 50% off and 85% right in sign). RPBE met it. Trends between faces are barely tested. No measured case had a halogen, a precursor or a large ligand, or was on Mo or a silicide.", "Against 9 binding energies of H, O and small molecules on Ru, Rh and Ir, derived from measurements, the mean absolute error was 0.33 eV (29% of the mean size) in rev-vdW-DF2, 0.49 (43%) in r²SCAN+rVV10, 0.33 (29%) in optB88-vdW and 0.29 (25%) in RPBE. In rev-vdW-DF2, all of them were too strong. RPBE's error is mostly that of NH₃ and two alkanes, which it binds too weakly or not at all. In rev-vdW-DF2, 7 differences between them of over 0.2 eV (0.61 on average) were 25% off, and 100% had the right sign. So rev-vdW-DF2 missed our pass mark (0.2 eV and 25%, with differences under 50% off and 85% right in sign). Trends between faces are barely tested. No measured case had a halogen, a precursor or a large ligand, or was on Mo or a compound."], "this_network": {"fragments": 77, "steps": {"with a saddle": 98, "with no saddle on their lowest proposed path": 1, "with an estimated top": 2, "dropped, since a fragment of theirs falls apart by itself": 3}, "layers": 12}, "how_steps_are_given": "Each functional's list is the reaction energy and the barrier (electronic, in eV), and log10 of the rate constant per second at 200, 300 and 400 °C. All are for the bare face, and count from reactants that lie apart, so crowding changes them. A rate is the constant times each reactant's coverage, and a landing's is for one site at its dose's pressure. The bonds and the prefactor are rev-vdW-DF2's, and the prefactor goes with the electronic barrier at 300 °C. The lists of fastest steps rank only scissions, chosen transfers and desorption, and not additions or most other reverse steps, which may be faster.", "cycle": {"simulation": "rev-vdW-DF2's at 300 °C", "outcome": "self-limited growth, with solid C favoured", "its last cycle's balance for each Ir atom, to two figures, without traces but with side reactions, which an endless supply of gas can make huge": "Ir(EtCp)(CO)2(g) + 170000 HI(g) → Ir(s) + cyclo[C(CHCH3)CHCHCHCH](g) + 2 CO(g) + 85000 H2(g) + 85000 I2(g) + 0.96 I(g)", "doubt": "For its gases to leave at 300 °C, the model's crowding has to weaken their binding: I2's by at least 2.0 eV, cyclo[C(CHCH3)CHCHCHCH]'s by at least 1.3 eV and I's by at least 1.4 eV. On a real face they may stay, or react in another way.", "route": "One closed route along that cycle's net flows, for one unit of Ir. Others run beside it, so its net reaction needn't be the balance. On balance this route takes up no HI and H2.", "net": {"reaction": "Ir(EtCp)(CO)2(g) → Ir(s) + cyclo[C(CHCH3)CHCHCHCH](g) + 2 CO(g) + 1/2 H2(g)", "electronic energy, and free energy at 200, 300 and 400 °C with each gas at 1 bar, in eV": {"rev-vdW-DF2": [2.37, 0.34, -0.03, -0.39], "r²SCAN+rVV10": [2.62, 0.59, 0.22, -0.14], "optB88-vdW": [2.28, 0.25, -0.11, -0.48], "RPBE": [2.29, 0.26, -0.11, -0.47]}, "agreement": "The functionals disagree on the sign at 300 °C, where they differ by up to 0.33 eV, or 281% of its mean size.", "by_other_methods": {"about": "Enthalpy at 298 K, partly from measurement. The gases and the solid's free atoms are in each method, in Gaussians, with rev-vdW-DF2's vibrations. The atoms condense by their elements' measured enthalpies of sublimation (CRC Handbook, 2000), and a compound forms from its elements in rev-vdW-DF2. It has no spin–orbit coupling, whose lowering of a heavy atom would put deposition further downhill. No rate or simulation uses it. Against the tabulated enthalpies of 12 reductions of gaseous halides and oxides by H₂, the mean absolute error was 0.46 eV (20% of the mean size) in ωB97M-V, 0.55 (23%) in ωB97M(2) and 0.35 (15%) in CCSD(T). So ωB97M-V missed our pass mark (0.5 eV and 15%). On the 26 reactions by which the slabs' methods were checked, the mean absolute error was 0.72 eV (21% of the mean size) in ωB97M-V, 0.85 (25%) in ωB97M(2) and 0.32 (9.4%) in CCSD(T). On the 3 that burn ligands, the mean absolute error was 1.68 eV (2.7% of the mean size) in ωB97M-V, 1.68 (2.7%) in ωB97M(2) and 0.32 (2.1%) in CCSD(T) (on the 1 that gave a value). No scored case had Rh or Ir.", "enthalpy_at_25_°C_eV": {"CCSD(T)": 2.09, "ωB97M-V": 1.91, "ωB97M(2)": 2.76}}}, "doses": [{"dose": "Ir(EtCp)(CO)2", "sum": "Ir(EtCp)(CO)2(g) → Ir(s) + cyclo[C(CHCH3)CHCHCHCH](g) + 2 CO(g) + 1/2 H2(g)", "steps": [{"step": "Ir(EtCp)(CO)2(g) → Ir(EtCp)(CO)2*", "rev-vdW-DF2": [-3.63, 0.0, 3.6, 3.6, 3.6], "r²SCAN+rVV10": [-4.21, 0.0, 3.6, 3.6, 3.6], "optB88-vdW": [-3.58, 0.0, 3.6, 3.6, 3.6], "RPBE": [-1.08, 0.0, 3.6, 3.6, 3.6]}, {"step": "Ir(EtCp)(CO)2* → Ir(EtCp)(CO)* + CO*", "rev-vdW-DF2": [-0.57, 0.19, 10.5, 10.9, 11.3], "r²SCAN+rVV10": [-0.64, 0.17, 10.7, 11.2, 11.4], "optB88-vdW": [-0.61, 0.15, 11.0, 11.3, 11.6], "RPBE": [-1.18, 0.0, 13.0, 13.1, 13.1], "bonds_at_the_saddle": "Ir–C 2.38 Å", "log10_prefactor": 12.6}, {"step": "Ir(EtCp)(CO)* → Ir(EtCp)* + CO*", "rev-vdW-DF2": [-0.27, 0.07, 12.0, 12.1, 12.2], "r²SCAN+rVV10": [-0.31, 0.04, 12.3, 12.3, 12.4], "optB88-vdW": [-0.29, 0.05, 12.1, 12.2, 12.3], "RPBE": [-0.48, 0.05, 12.2, 12.3, 12.3], "bonds_at_the_saddle": "Ir–C 2.48 Å", "log10_prefactor": 12.7}, {"step": "Ir(EtCp)* → Ir(cyclo[C(CHCH3)CHCHCHCH])* + H*", "rev-vdW-DF2": [0.16, 0.78, 5.8, 7.0, 7.9], "r²SCAN+rVV10": [0.04, 0.83, 5.3, 6.6, 7.5], "optB88-vdW": [0.23, 0.81, 5.5, 6.8, 7.7], "RPBE": [0.61, 0.95, 4.0, 5.5, 6.6], "bonds_at_the_saddle": "C–H 1.87 Å", "log10_prefactor": 13.9}, {"step": "Ir(cyclo[C(CHCH3)CHCHCHCH])* → Ir* + cyclo[C(CHCH3)CHCHCHCH]*", "rev-vdW-DF2": [-0.03, 0.7, 2.7, 4.2], "r²SCAN+rVV10": [-0.05, 1.29, -0.6, 1.7, 3.3], "optB88-vdW": [0.04, 0.7, 2.7, 4.2], "RPBE": [0.49, -5.0, -2.0, 0.2], "bonds_at_the_saddle": "Ir–C 2.68 Å", "log10_prefactor": 13.0}, {"step": "cyclo[C(CHCH3)CHCHCHCH]* → cyclo[C(CHCH3)CHCHCHCH](g)", "rev-vdW-DF2": [3.68, 3.68, -19.0, -12.3, -7.5], "r²SCAN+rVV10": [4.26, 4.26, -25.1, -17.3, -11.8], "optB88-vdW": [3.48, 3.48, -16.8, -10.5, -6.0], "RPBE": [1.67, 1.67, 2.4, 5.4, 7.5], "log10_prefactor": 20.1}, {"step": "CO* → CO(g)", "times": "2", "rev-vdW-DF2": [2.18, 2.18, -6.5, -2.7, 0.0], "r²SCAN+rVV10": [2.43, 2.43, -9.2, -4.8, -1.8], "optB88-vdW": [2.13, 2.13, -6.0, -2.3, 0.4], "RPBE": [1.8, 1.8, -2.5, 0.7, 2.9], "log10_prefactor": 16.5}, {"step": "2 H* → H2*", "times": "1/2", "rev-vdW-DF2": [0.96, 1.01, 4.0, 6.0, 7.3], "r²SCAN+rVV10": [1.18, 1.19, 2.2, 4.4, 6.0], "optB88-vdW": [0.88, 0.95, 4.7, 6.5, 7.8], "RPBE": [0.77, 0.93, 4.9, 6.7, 7.9], "bonds_at_the_saddle": "H–H 0.76 Å", "log10_prefactor": 14.9}, {"step": "H2* → H2(g)", "times": "1/2", "rev-vdW-DF2": [0.05, 0.05, 11.1, 11.0, 11.0], "r²SCAN+rVV10": [0.06, 0.06, 11.0, 10.9, 10.9], "optB88-vdW": [0.06, 0.06, 11.0, 10.9, 10.9], "RPBE": [-0.02, 0.0, 11.8, 11.6, 11.5], "log10_prefactor": 11.4}, {"step": "Ir* → Ir(s)", "reaction_energy_eV": {"rev-vdW-DF2": -1.83, "r²SCAN+rVV10": -1.93, "optB88-vdW": -1.73, "RPBE": -1.72}}]}]}, "competing_reactions": {"fastest_steps_of_each_reactant_and_ligand": {"Ir(EtCp)(CO)2*": [{"step": "Ir(EtCp)(CO)2* → Ir(EtCp)(CO)* + CO*", "values": "as above"}, {"step": "Ir(EtCp)(CO)2* → Ir(CO)2* + (EtCp)*", "rev-vdW-DF2": [-0.22, 0.39, 9.1, 9.9, 10.4], "r²SCAN+rVV10": [-0.24, 0.41, 9.0, 9.7, 10.2], "optB88-vdW": [-0.21, 0.43, 8.7, 9.5, 10.0], "RPBE": [-0.48, 0.29, 10.2, 10.7, 11.1], "bonds_at_the_saddle": "Ir–C 2.39 Å", "log10_prefactor": 13.3}, {"step": "Ir(EtCp)(CO)2* → Ir(cyclo[C(CHCH3)CHCHCHCH])(CO)2* + H*", "rev-vdW-DF2": [-0.65, 0.57, 8.7, 9.5, 10.0], "r²SCAN+rVV10": [-0.85, 0.61, 8.2, 9.1, 9.7], "optB88-vdW": [-0.53, 0.59, 8.5, 9.3, 9.9], "RPBE": [-0.44, 0.62, 8.2, 9.0, 9.7], "bonds_at_the_saddle": "C–H 1.59 Å", "log10_prefactor": 14.5}, {"step": "Ir(EtCp)(CO)2* → Ir(EtCp)(CO)2(g)", "rev-vdW-DF2": [3.63, 3.63, -19.4, -12.6, -7.9], "r²SCAN+rVV10": [4.21, 4.21, -25.5, -17.7, -12.2], "optB88-vdW": [3.58, 3.58, -18.7, -12.1, -7.4], "RPBE": [1.08, 1.08, 7.8, 9.8, 11.2], "log10_prefactor": 19.4}], "HI*": [{"step": "HI* → H* + I*, with no saddle by assumption", "note": "Many starts of HI* fell apart as they relaxed on the learned potential PET-MAD, so the simulation lets it split and rejoin with no saddle, beside any path that has one. DFT didn't test that.", "reaction_energy_eV": {"rev-vdW-DF2": -1.79, "r²SCAN+rVV10": -2.01, "RPBE": -1.63}}, {"step": "HI* → HI(g)", "rev-vdW-DF2": [0.71, 0.71, 7.5, 8.7, 9.5], "r²SCAN+rVV10": [0.86, 0.86, 5.9, 7.3, 8.3], "optB88-vdW": [0.7, 0.7, 7.6, 8.8, 9.5], "RPBE": [0.08, 0.08, 13.0, 13.1, 13.1], "log10_prefactor": 14.9}], "H2*": [{"step": "H2* → H2(g)", "values": "as above"}, {"step": "H2* → 2 H*", "rev-vdW-DF2": [-0.96, 0.06, 10.7, 10.8, 10.9], "r²SCAN+rVV10": [-1.18, 0.0, 11.3, 11.3, 11.3], "optB88-vdW": [-0.88, 0.07, 10.6, 10.7, 10.8], "RPBE": [-0.77, 0.16, 9.6, 9.9, 10.1], "bonds_at_the_saddle": "H–H 0.76 Å", "log10_prefactor": 11.3}], "(EtCp)*": [{"step": "(EtCp)* → cyclo[C(CHCH3)CHCHCHCH]* + H*", "rev-vdW-DF2": [-0.56, 0.42, 9.7, 10.3, 10.8], "r²SCAN+rVV10": [-0.69, 0.35, 10.5, 10.9, 11.3], "optB88-vdW": [-0.5, 0.51, 8.7, 9.5, 10.0], "RPBE": [-0.36, 0.56, 8.2, 9.0, 9.7], "bonds_at_the_saddle": "C–H 1.39 Å", "log10_prefactor": 14.0}], "CO*": [{"step": "CO* → CO(g)", "values": "as above"}, {"step": "CO* → C* + O*", "rev-vdW-DF2": [1.25, 3.12, -20.5, -14.8, -10.8], "r²SCAN+rVV10": [1.18, 3.24, -21.8, -15.9, -11.8], "optB88-vdW": [1.36, 3.23, -21.7, -15.8, -11.7], "RPBE": [1.66, 3.49, -24.5, -18.1, -13.6], "bonds_at_the_saddle": "C–O 1.82 Å", "log10_prefactor": 12.6}]}, "the_precursor_alone": {"about": "One dose and purge of the precursor on the clean face at 400 °C, in rev-vdW-DF2's simulation.", "gases_given_off_less_taken_up_per_nm2": {"CO(g)": 47, "Ir(EtCp)(CO)2(g)": -23, "cyclo[C(CHCH3)CHCHCHCH](g)": 20, "H2(g)": 19, "C2H2(g)": 0.14}, "left_on_each_nm2": {"CCHCHCCHC*": 2.3, "CCHCHC(C)CHC*": 1.0}, "one_of_its_routes": "Ir(EtCp)(CO)2(g) → Ir(s) + cyclo[C(CHCH3)CHCHCHCH](g) + 2 CO(g) + 1/2 H2(g)", "steps": [{"step": "Ir(EtCp)(CO)2(g) → Ir(EtCp)(CO)2*", "values": "as above"}, {"step": "Ir(EtCp)(CO)2* → Ir(EtCp)(CO)* + CO*", "values": "as above"}, {"step": "Ir(EtCp)(CO)* → Ir(EtCp)* + CO*", "values": "as above"}, {"step": "Ir(EtCp)* → Ir(cyclo[C(CHCH3)CHCHCHCH])* + H*", "values": "as above"}, {"step": "Ir(cyclo[C(CHCH3)CHCHCHCH])* → Ir* + cyclo[C(CHCH3)CHCHCHCH]*", "values": "as above"}, {"step": "cyclo[C(CHCH3)CHCHCHCH]* → cyclo[C(CHCH3)CHCHCHCH](g)", "values": "as above"}, {"step": "CO* → CO(g)", "times": "2", "values": "as above"}, {"step": "2 H* → H2*", "times": "1/2", "values": "as above"}, {"step": "H2* → H2(g)", "times": "1/2", "values": "as above"}, {"step": "Ir* → Ir(s)", "values": "as above"}]}, "by_thermodynamics": {"about": "Each reactant's most favourable overall reaction by itself or with the film, whatever its rate, among the calculated solids and this network's gases, by rev-vdW-DF2's free energy at 300 °C.", "Ir(EtCp)(CO)2": {"reaction": "Ir(EtCp)(CO)2(g) → Ir(s) + 23/4 C(s) + CO2(g) + 9/4 CH4(g)", "electronic energy, and free energy at 200, 300 and 400 °C with each gas at 1 bar, in eV": {"rev-vdW-DF2": [-3.76, -4.97, -5.19, -5.4], "r²SCAN+rVV10": [-3.87, -5.07, -5.3, -5.51], "optB88-vdW": [-3.78, -4.99, -5.21, -5.42], "RPBE": [-2.79, -4.0, -4.22, -4.43]}, "agreement": "The functionals agree on the sign at 300 °C, where they differ by up to 1.08 eV, or 22% of its mean size."}, "HI": "none", "H2": "none"}, "decomposition_in_the_gas": {"method": "Single points in Gaussian bases in our DFT code, on PBE0-D3(BJ) structures, for the single steps that a search with the learned potential OrbMol-v2 found likeliest. Saddles have transition-state theory's rates, and bonds that break without one a ceiling, from rejoining at every collision. The rates are for 10 Pa of the vapour in 100 Pa of N2, and are forward ones alone, so less is lost where the products rejoin. Surfaces, chains and routes of several steps aren't counted, and can be far faster. Against 5 measured rates of silanes' and aluminium alkyls' eliminations at high pressure, the rates were off by a mean factor of 18.1 in ωB97M-V, 19.8 in PBE0-D3(BJ) and 86.0 in r²SCAN-D4. As free-energy barriers, in ωB97M-V, 8 differences between them of over 0.2 eV (0.68 on average) were 29% off, and 100% had the right sign. So ωB97M-V missed our pass mark (tenfold, with differences under 50% off and 85% right in sign). No transition metal's rate was checked, nor the slowing at low pressure. These rates aren't in the simulation.", "Ir(EtCp)(CO)2": {"fastest_at_400_°C": "Ir(EtCp)(CO)2 → Ir(EtCp)(CO) + CO", "doubts": ["Some of these results are doubtful; see the notes after them."], "log10 of a ceiling on the calculated channels' forward rate per second at 200, 300 and 400 °C": {"ωB97M-V": [-11.0, -5.8, -2.2], "PBE0-D3(BJ)": [-13.9, -8.2, -4.2], "r²SCAN-D4": [-14.0, -8.2, -4.2], "ωB97M(2)": [-13.7, -8.0, -4.0], "CCSD(T)": [-12.3, -6.9, -3.1]}, "notes_on_the_results": {"doubts": ["The fastest channel, Ir(EtCp)(CO)2 → Ir(EtCp)(CO) + CO, needs a change of spin, so its real rate may be lower by many powers of ten."]}}, "HI": {"fastest_at_400_°C": "HI → H + I", "log10 of a ceiling on the calculated channels' forward rate per second at 200, 300 and 400 °C": {"ωB97M-V": [-24.1, -18.8, -15.0], "PBE0-D3(BJ)": [-24.3, -18.9, -15.1], "r²SCAN-D4": [-24.6, -19.2, -15.3], "ωB97M(2)": [-24.9, -19.4, -15.6], "CCSD(T)": [-25.1, -19.6, -15.7]}}, "H2": {"fastest_at_400_°C": "H2 → 2 H", "log10 of a ceiling on the calculated channels' forward rate per second at 200, 300 and 400 °C": {"ωB97M-V": [-39.8, -31.6, -25.8], "PBE0-D3(BJ)": [-38.0, -30.1, -24.5], "r²SCAN-D4": [-39.4, -31.3, -25.6], "ωB97M(2)": [-39.8, -31.6, -25.8], "CCSD(T)": [-40.2, -31.9, -26.1]}}}}, "simulated_growth": {"about": "Simulated every 25 °C. Growth is the metal's atoms a nm² in the last cycle, and counts from 0.15. It's unlimited, as in chemical vapour deposition, if it's over 30 or if a dose of the precursor by itself still deposits over a quarter as much after 200 to 1,900 s of it, on the shared steps, which lack any traps or routes that this cycle's add. That deposit may then still be changing, by tenfold or more. What one reactant deposits otherwise is named at about that share, and etching is a net loss of the metal. Such rates assume an endless supply of gas. Self-limited growth needn't be saturated, since the cycle may clear the residues that stop a reactant by itself. A window is where growth is self-limited, the metal's share of the deposit is within 9 at.% of the film's, the precursor doesn't go on depositing with its residues, and no foreign solid is named. One is named only if it's favoured at the end of every dose (in unlimited growth, of the precursor's), among the elements and the incomplete set of compounds, nearly all binary, that were calculated. The face also has to hold over one atom a nm² of each of its foreign elements, even if only in whole ligands, so a solid may be favoured within a window too. Of several, the one that gains most for each of its atoms is named, though another may be more stable. Wherever growth passed those tests as self-limited, up to five cycles were also run with the precursor's dose 100 times as long, and likewise with that of any co-reactant with Al or Zn. The precursor's part of a deposit is its metal, and that co-reactant's is all the rest. Unless that part was then under 4.5 atoms a nm², or under 7.5 times the usual growth, whole runs followed with the dose 10 and 100 times as long, and one that swings gives its mean. A rise from one length to the next is steep if each usual dose's length adds over 0.15 atoms a nm², and over a quarter of the usual growth. Growth doesn't count as self-limited where that part passes 45 atoms a nm² (80 for the precursor on a metal, with a co-reactant of Si or B, or with one of Al or Zn where the precursor alone deposits under 0.15) with or after a steep rise, even if it then levels off. Where the hundredfold dose gave under 45, but over 13.5 and over 22.5 times the usual growth, a dose 1,000 times as long was run too, which counts only if its own rise is steep. All those runs start from the clean face, which a longer dose can poison sooner, so a rise can be missed. The amounts are given up to 400 °C, and not for the further runs. All four functionals put every checked deposition from a halide, a carbonyl or RuO4 too far uphill, by about half of its enthalpy's mean size, so a lack of growth, or etching, may be false even where they agree.", "doubt": "At 575 °C in rev-vdW-DF2; 600 to 650 °C in r²SCAN+rVV10 the deposit rises in step with the precursor's dose, though the precursor alone deposits almost nothing. That run has only the shared steps, and may crowd the precursor's own O, N or Si differently, so either result may be false. As the precursor lands, a ligand already lets go of much of its hold on the metal, so its binding includes that, and its first barriers aren't those of the whole molecule. Whether a search finds such a form is partly chance, and can make similar precursors' binding differ by over 2 eV. The precursor's carbon has no sink in the model's main runs, so any that stays shuts the face, and limits the growth by assumption. A lack of deposition by the precursor alone, or a window's upper end, is therefore no sign that it's stable. In the other limit, if its carbon can also become graphite with no barrier, which may be too easy, the precursor alone first goes on depositing at 225 °C in rev-vdW-DF2. Only bare C atoms and chains become graphite, so any other fragments can jam the face, and delay that by over 100 K. Growth counts as self-limited at 100 and 150 to 200 °C in optB88-vdW, though it's unlimited at a lower temperature. Only thresholds tell the two apart, so it may still rise in step with the dose. Growth counts as self-limited at 375 and 425 to 500 °C in rev-vdW-DF2, but may not be saturated, since at up to 100 K less the deposit rises steeply with a longer dose.", "rev-vdW-DF2": {"outcomes": {"50 to 75 °C": "no growth of Ir", "100 to 175 °C": "no growth of Ir, with solid C favoured", "200 to 325 °C": "self-limited growth, with solid C favoured", "350 °C": "growth, with solid C favoured; the deposit rises steeply with a longer dose of Ir(EtCp)(CO)2, to several layers", "375 °C": "self-limited growth, with solid C favoured", "400 °C": "growth, with solid C favoured; the deposit rises steeply with a longer dose of Ir(EtCp)(CO)2, to several layers", "425 to 525 °C": "self-limited growth, with solid C favoured", "550 to 575 °C": "growth, with solid C favoured; the deposit rises steeply with a longer dose of Ir(EtCp)(CO)2, to several layers", "600 to 650 °C": "unlimited growth, with solid C favoured"}, "°C": [100, 150, 200, 250, 300, 350, 400], "Ir in a cycle": [0.12, 0.01, 0.3, 2.9, 1.1, 6.1, 19], "Ir from the precursor alone, with no sink for its carbon": [0, 0.0062, 0.027, 0.28, 0.052, 0, 0], "Ir from the precursor alone, if its residues can form solids, and its carbon graphite, with no barrier": [0, 0.0062, 0.029, 0.74, 1.4, 2.1, 43], "atoms a nm² in a cycle with longer doses of Ir(EtCp)(CO)2": {"200 °C": {"times as long": [1, 10, 100], "Ir": [0.3, 1.3, 6.2]}, "225 °C": {"times as long": [1, 10, 100], "Ir": [1.1, 5.4, 20]}, "250 °C, where a longer dose's amounts are still changing": {"times as long": [1, 10, 100], "Ir": [2.9, 13, 30]}, "275 °C, where a longer dose's amounts are still changing": {"times as long": [1, 10, 100], "Ir": [2.6, 12, 5.3]}, "300 °C, where a longer dose's amounts are still changing": {"times as long": [1, 10, 100], "Ir": [1.1, 2.5, 3.2]}, "325 °C": {"times as long": [1, 10, 100], "Ir": [6.0, 16, 6.8]}, "350 °C": {"times as long": [1, 10, 100], "Ir": [6.1, 49, 110]}, "400 °C": {"times as long": [1, 10, 100], "Ir": [19, 63, 190]}}, "still_changing_in_the_last_cycle": "250 to 300 °C", "C left in broken ligands by its first dose": [13, 20, 20, 20, 20, 20, 21], "at_175_°C_where_the_cycles_give_no_growth": {"left_on_each_nm2": {"I*": 6.2, "CCHCHC(C)CHC*": 2.9}, "most_limiting_step": "cyclo[C(CHCH3)CHCHCHCH]* → cyclo[C(CHCH3)CHCHCHCH](g), in the dose and purge of Ir(EtCp)(CO)2. Its barrier on the bare face is 3.68 eV. Made ten times faster both ways, it raises the growth a few cycles later from 0.061 to 0.14, the most of 12 tried that pile up no residue. Over the last 20 of 200 more cycles the mean growth is 0.2 with that haste, and 0.061 without."}}, "r²SCAN+rVV10": {"outcomes": {"50 to 100 °C": "no growth of Ir", "125 to 275 °C": "no growth of Ir, with solid C favoured", "300 °C": "self-limited growth, with solid C favoured", "325 to 550 °C": "self-limited growth", "575 to 650 °C": "growth; the deposit rises steeply with a longer dose of Ir(EtCp)(CO)2, to several layers"}, "°C": [100, 150, 200, 250, 300, 350, 400], "Ir in a cycle": [0.01, 0, 0, 0.093, 0.22, 5.2, 15], "Ir from the precursor alone, with no sink for its carbon": [0.0088, 0, 0, 0.018, 0.029, 0.014, 0], "Ir from the precursor alone, if its residues can form solids, and its carbon graphite, with no barrier": [0.0088, 0, 0, 0.03, 0.16, 8.4, 0.91], "atoms a nm² in a cycle with longer doses of Ir(EtCp)(CO)2": {"300 °C": {"times as long": [1, 10, 100], "Ir": [0.22, 0.55, 0.89]}, "350 °C, where a longer dose's amounts are still changing": {"times as long": [1, 10, 100], "Ir": [5.2, 24, 1.0]}}, "still_changing_in_the_last_cycle": "125 and 275 °C", "earlier_cycles_that_did_grow_where_the_last_doesn't,_if_ten_or_more": {"275 °C": 73}, "C left in broken ligands by its first dose": [13, 15, 20, 20, 20, 20, 21], "at_275_°C_where_the_cycles_give_no_growth": {"left_on_each_nm2": {"I*": 4.8, "CCHCHCCHC*": 3.4, "CCHCHC*": 0.19}, "most_limiting_step": "None was confirmed. Making Ir(cyclo[C(CHCH3)CHCHCHCH])* → Ir* + cyclo[C(CHCH3)CHCHCHCH]* ten times faster both ways raises the growth a few cycles later from 0.11 to 0.18, the most of 14 tried that pile up no residue, but that gain fades. Over the last 20 of 200 more cycles the mean growth is 0.15 with that haste, and 0.1 without. No other step was followed so long."}}, "optB88-vdW": {"outcomes": {"50 °C": "no growth of Ir", "75 °C": "unlimited growth, with solid C favoured", "100 °C": "self-limited growth, with solid C favoured", "125 °C": "no growth of Ir, with solid C favoured", "150 to 200 °C": "self-limited growth, with solid C favoured", "225 to 650 °C": "unlimited growth, with solid C favoured"}, "°C": [100, 150, 200, 250, 300, 350, 400], "Ir in a cycle": [0.36, 0.56, 3.1, 13, 70, 180, 240], "Ir from the precursor alone, with no sink for its carbon": [0.026, 0.037, 0.37, 3.9, 9.9, 0, 0], "Ir from the precursor alone, if its residues can form solids, and its carbon graphite, with no barrier": [0.026, 0.037, 0.37, 4.9, 18, 210, 350], "atoms a nm² in a cycle with longer doses of Ir(EtCp)(CO)2": {"100 °C, where a longer dose's amounts are still changing": {"times as long": [1, 10, 100], "Ir": [0.36, 0.67, 0.18]}, "200 °C": {"times as long": [1, 10, 100], "Ir": [3.1, 8.7, 59]}}, "still_changing_in_the_last_cycle": "100 to 125 and 250 to 275 °C", "earlier_cycles_that_did_grow_where_the_last_doesn't,_if_ten_or_more": {"125 °C": 77}, "C left in broken ligands by its first dose": [11, 17, 19, 19, 19, 20, 21], "at_50_°C_where_the_cycles_give_no_growth": {"left_on_each_nm2": {"CO*": 9.0, "I*": 6.7, "H*": 1.2, "Ir(CO)2*": 0.24}, "most_limiting_step": "CO* → CO(g), in the dose and purge of Ir(EtCp)(CO)2. Its barrier on the bare face is 2.13 eV. Made ten times faster both ways, it raises the growth a few cycles later from 0.029 to 0.086, the most of 12 tried that pile up no residue. Over the last 20 of 200 more cycles the mean growth is 0.07 with that haste, and 0.029 without."}}, "RPBE": {"outcomes": {"50 to 300 °C": "no growth of Ir", "325 to 650 °C": "unlimited growth, with solid C favoured"}, "°C": [100, 150, 200, 250, 300, 350, 400], "Ir in a cycle": [0, 0, 0, 0, 0.12, 1.8, 4.9], "Ir from the precursor alone, with no sink for its carbon": [0, 0, 0, 0, 0.078, 1.1, 4.4], "Ir from the precursor alone, if its residues can form solids, and its carbon graphite, with no barrier": [0, 0, 0, 0, 0.078, 1.1, 6.2], "C left in broken ligands by its first dose": [0, 0.056, 0.37, 1.6, 5.1, 6.5, 1.2], "at_300_°C_where_the_cycles_give_no_growth": {"left_on_each_nm2": {"Ir(EtCp)*": 1.7, "I*": 1.3, "Ir(cyclo[C(CHCH3)CHCHCHCH])*": 0.66}, "most_limiting_step": "Ir(cyclo[C(CHCH3)CHCHCHCH])* → Ir* + cyclo[C(CHCH3)CHCHCHCH]*, in the dose and purge of Ir(EtCp)(CO)2. Made ten times faster both ways, it raises the growth a few cycles later from 0.12 to 0.82, the most of 11 tried that pile up no residue. Over the last 20 of 200 more cycles the mean growth is 0.81 with that haste, and 0.12 without. It makes a bare adatom, which real growth may not need."}}, "rev-vdW-DF2, if every adsorbate crowds every other": {"50 to 75 °C": "no growth of Ir", "100 °C": "unlimited growth", "125 to 175 °C": "unlimited growth, with solid C favoured", "200 °C": "self-limited growth, with solid C favoured", "225 to 300 °C": "unlimited growth, with solid C favoured", "325 °C": "growth, with solid C favoured; the deposit rises steeply with a longer dose of Ir(EtCp)(CO)2, to several layers", "350 to 650 °C": "unlimited growth, with solid C favoured"}, "rev-vdW-DF2, if a metal atom can join or leave the film with one halogen, as at a kink": {"50 to 75 °C": "no growth of Ir", "100 to 175 °C": "no growth of Ir, with solid C favoured", "200 to 325 °C": "self-limited growth, with solid C favoured", "350 °C": "growth, with solid C favoured; the deposit rises steeply with a longer dose of Ir(EtCp)(CO)2, to several layers", "375 °C": "self-limited growth, with solid C favoured", "400 °C": "growth, with solid C favoured; the deposit rises steeply with a longer dose of Ir(EtCp)(CO)2, to several layers", "425 to 525 °C": "self-limited growth, with solid C favoured", "550 to 575 °C": "growth, with solid C favoured; the deposit rises steeply with a longer dose of Ir(EtCp)(CO)2, to several layers", "600 to 650 °C": "unlimited growth, with solid C favoured"}}, "one_simulated_cycle": {"about": "Cycle 100 of rev-vdW-DF2's simulation at 300 °C, on each nm². Only the largest amounts are given.", "doses": [{"dose": "Ir(EtCp)(CO)2", "gases_given_off_less_taken_up": {"CO(g)": 2.3, "Ir(EtCp)(CO)2(g)": -1.1, "cyclo[C(CHCH3)CHCHCHCH](g)": 1.1, "H2(g)": 0.57}, "left_after_its_purge": {"CCHCHC*": 4.2, "I*": 3.9, "CCHCHCCHC*": 0.094}}, {"dose": "HI", "gases_given_off_less_taken_up": {"HI(g)": -190000, "H2(g)": 96000, "I2(g)": 96000, "I(g)": 1.1}, "left_after_its_purge": {"I*": 6.8, "CCHCHC*": 4.2, "CCHCHCCHC*": 0.094}}, {"dose": "H2", "gases_given_off_less_taken_up": {"HI(g)": 2.9, "H2(g)": -1.4}, "left_after_its_purge": {"CCHCHC*": 4.2, "I*": 3.9, "CCHCHCCHC*": 0.094}}]}, "simulated_window_up_to_400_°C": {"rev-vdW-DF2": "none", "r²SCAN+rVV10": "325 to 400 °C", "optB88-vdW": "none", "RPBE": "none", "agreement": "The functionals disagree on whether there is one.", "rev-vdW-DF2, if every adsorbate crowds every other": "none", "rev-vdW-DF2, if a metal atom can join or leave the film with one halogen, as at a kink": "none", "what the precursor's own deposition leaves of each window if its carbon can also become graphite with no barrier": {"r²SCAN+rVV10": "325 and 400 °C"}, "self-limited growth, without the window's other conditions": {"rev-vdW-DF2": "200 to 325 and 375 °C", "r²SCAN+rVV10": "300 to 400 °C", "optB88-vdW": "100 and 150 to 200 °C", "RPBE": "none"}}}